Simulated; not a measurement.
{"formula": "MgAu5Bi", "space_group": "P4/mmm", "property": "plasma frequency and Fermi velocity", "method": {"name": "r²SCAN", "program": "The DFT code and BoltzTraP2 26.3.1", "known_error": "In our tests on 28 metals, its plasma frequencies missed the measured ones by 13% in the median and were mostly too high, most of all in the magnets Fe and FeSn, at 1.7 and 2.6 times the measured."}, "notes": ["BoltzTraP2 interpolated the bands from 918 irreducible k-points. The sums over the Fermi surface are at 300 K, without spin–orbit coupling. The plasma frequency is Drude's, unscreened. All electrons are taken to have one mean free path λ, which isn't calculated. Correlations that make electrons heavier are left out."], "structure": {"cell": {"a": 4.042, "c": 8.7}, "sites": [["Mg", "1a", 0, 0, 0], ["Au", "1c", 0.5, 0.5, 0], ["Au", "4i", 0, 0.5, 0.2389], ["Bi", "1d", 0.5, 0.5, 0.5]], "relaxed_in": "r²SCAN", "starting_structure": "a calculated one from the Alexandria database"}, "values": {"plasma_frequency_eV": 6.29, "rms_fermi_velocity_1e5_m_per_s": 9.93, "resistivity_times_mean_free_path_1e-16_ohm_m2": 13.1, "lowest_plasma_frequency_eV": 6.03, "highest_plasma_frequency_eV": 6.41, "resistivity_times_mean_free_path_along_best_axis_1e-16_ohm_m2": 12.5, "resistivity_times_mean_free_path_along_worst_axis_1e-16_ohm_m2": 14.5}, "ground_state": {"method": "r²SCAN", "program": "dft", "energy_above_hull_meV_per_atom": 60, "magnetic_order": "none"}, "notes_on_the_results": {"notes": ["The plasma frequency is 6.41 eV in the ab plane and 6.03 along c, with a root mean square of 6.29. On their own k-mesh, these sums have 0.31 states per eV and atom at the Fermi level.", "The resistivity times λ is 12.5 × 10⁻¹⁶ Ω m² in the ab plane and 14.5 along c, with a harmonic mean of 13.1."]}, "run_times": {"this_property": ["r²SCAN single point with band energies, 2 runs (7 atoms, 294 k-points): 14 s (bands at 65 k-points) and 17 s (bands at 147 k-points) on 4 vCPUs (AMD EPYC).", "r²SCAN single point with band energies, 5 runs (7 atoms, 294 k-points): from 9 s (bands at 360 k-points) to 15 s (bands at 918 k-points) on 16 vCPUs (AMD EPYC), summing to 55 s.", "BoltzTraP2, band interpolation and Boltzmann transport, 4 runs (7 atoms, 5 bands): from 14 s (360 irreducible k-points) to 18 s (147 irreducible k-points) on 4 vCPUs (AMD EPYC), summing to 65 s.", "Together these used 21 vCPU-minutes."]}}